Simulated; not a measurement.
{"formula": "CaIrZn3", "space_group": "Cmcm", "property": "Mössbauer parameters", "of": {"nucleus": "193Ir"}, "method": {"name": "r²SCAN", "program": "dft", "known_error": "These runs use's own PAW data, which differ from the ground state's."}, "notes": ["Spin–orbit coupling is left out, which can move the gradients at and beside Ir. In our tests it moved some heavy elements' by next to nothing, and Bi's in Bi₂Se₃ by over half."], "caution": "The crystal's structure or ground state is in some doubt; see the notes after the results.", "values": {"sites": {"Ir": {"isomer_shift_mm_per_s": 0.01, "quadrupole_splitting_mm_per_s": -5.88, "Vzz_1e21_V_per_m2": -37.0, "asymmetry": 0.43, "Vzz_axis": "along c (towards a neighbouring Ir)"}}}, "structure": {"cell": {"a": 5.516, "b": 11.859, "c": 5.501}, "sites": [["Ca", "4c", 0, 0.401, 0.25], ["Ir", "4a", 0, 0, 0], ["Zn", "4c", 0, 0.8142, 0.25], ["Zn", "8g", 0.2398, 0.1427, 0.25]], "relaxed_in": "r²SCAN", "starting_structure": "a calculated one from the Alexandria database"}, "ground_state": {"method": "r²SCAN", "program": "dft", "energy_above_hull_meV_per_atom": 100, "magnetic_order": "none"}, "notes_on_the_results": {"notes": ["The parameters are for atoms at rest. Velocities are for the γ ray of 73 keV. The splitting has the sign of eQVzz, for the ground level's tabulated quadrupole moment Q of +751 mb (Stone, IAEA, INDC(NDS)-0833, 2021).", "By Löwdin's projections in the DFT code, Ir's d orbitals hold 8.47 electrons, and dxy + dx²−y² − (dxz + dyz)/2 − dz² is +0.12, with z along the axis of Vzz. These counts move charge from anions to cations, so they compare only between sites with like neighbours, and to about 0.03 electron. A positive imbalance makes Vzz more positive, but uneven p orbitals, which aren't counted, often outweigh it.", "The isomer shift is against Ir metal, from the density at the nucleus by a straight line that is fitted to the measured shifts of 7 sites. So few sites make the known error itself unsure, and five of them are complex ions, which we calculated in salts of our own choice.", "The remaining notes are on the crystal's structure and ground state.", "Another structure of this formula, one from OQMD in space group P4/nmm, lies 60 meV per atom below the crystal."]}, "run_times": {"this_property": ["r²SCAN single point with electric field gradients (10 atoms, 2,200 k-points): 2.3 min on 4 vCPUs (Intel Xeon).", "r²SCAN single point with electric field gradients on a coarser k-mesh as a check (10 atoms, 1,024 k-points): 73 s on 4 vCPUs (Intel Xeon).", "r²SCAN single point (10 atoms, 640 k-points): 8 s on 16 vCPUs (AMD EPYC).", "Together these used 16 vCPU-minutes."]}}